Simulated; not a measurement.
{"formula": "Al3(PO4)2F3·7H2O", "space_group": "P-1", "property": "band gap under pressure", "method": {"name": "r²SCAN+rVV10, from cells of slightly less and more volume with the shape and atoms relaxed, at 0 K", "program": "dft", "known_error": "In our tests of r²SCAN on nine mostly stiff crystals without moments, the gap's dE/d ln V was on average 1.0 eV from the measured one and its dE/dP 7 meV per GPa, though a soft crystal's error per GPa can be many times that."}, "notes": ["Its molecules, chains or layers are only weakly bound to one another, so the modulus, and any slope per GPa, is rough.", "The remaining notes are on the crystal's structure and ground state.", "The gap in r²SCAN+rVV10 is typically 20 to 30% too narrow, by our tests."], "structure": {"cell": {"a": 6.973, "b": 9.216, "c": 10.093, "alpha": 95.82, "beta": 98, "gamma": 100.45}, "sites": [["Al", "2i", 0.1204, 0.1856, 0.3503], ["Al", "2i", 0.206, 0.7266, 0.125], ["Al", "2i", 0.3217, 0.0545, 0.7948], ["H", "2i", 0.1215, 0.4095, 0.0206], ["H", "2i", 0.1388, 0.2515, 0.9513], ["H", "2i", 0.1597, 0.4602, 0.41], ["H", "2i", 0.1449, 0.4356, 0.2523], ["H", "2i", 0.1874, 0.6581, 0.5474], ["H", "2i", 0.2988, 0.6043, 0.8995], ["H", "2i", 0.2957, 0.3812, 0.7832], ["H", "2i", 0.2952, 0.5527, 0.6352], ["H", "2i", 0.3105, 0.9952, 0.5354], ["H", "2i", 0.3238, 0.779, 0.907], ["H", "2i", 0.3679, 0.2534, 0.57], ["H", "2i", 0.4744, 0.9185, 0.6112], ["H", "2i", 0.5019, 0.3222, 0.4652], ["H", "2i", 0.4907, 0.5253, 0.19], ["P", "2i", 0.0349, 0.8358, 0.3722], ["P", "2i", 0.3042, 0.0713, 0.1021], ["O", "2i", 0.0159, 0.7763, 0.5076], ["O", "2i", 0.0695, 0.3367, 0.9402], ["O", "2i", 0.1015, 0.3884, 0.3286], ["O", "2i", 0.1484, 0.999, 0.3997], ["O", "2i", 0.151, 0.7391, 0.2984], ["O", "2i", 0.1843, 0.9161, 0.1001], ["O", "2i", 0.1747, 0.1735, 0.705], ["O", "2i", 0.2533, 0.1842, 0.2066], ["O", "2i", 0.2574, 0.6913, 0.9436], ["O", "2i", 0.2664, 0.1241, 0.9622], ["O", "2i", 0.2816, 0.5904, 0.5473], ["O", "2i", 0.3731, 0.2581, 0.4749], ["O", "2i", 0.3712, 0.4817, 0.7858], ["O", "2i", 0.4002, 0.9969, 0.6213], ["O", "2i", 0.4723, 0.9277, 0.8635], ["F", "2i", 0.1126, 0.8962, 0.7599], ["F", "2i", 0.2367, 0.5362, 0.1387], ["F", "2i", 0.4714, 0.7858, 0.1863]], "relaxed_in": "r²SCAN+rVV10", "starting_structure": "a measured one, of the deuterated compound, from the Crystallography Open Database"}, "values": {"gap_slope_with_pressure_meV_per_GPa": 115, "gap_slope_with_log_volume_eV": -6.32, "least_direct_gap_slope_with_log_volume_eV": -6.42, "hydrostatic_bulk_modulus_GPa": 54.8}, "ground_state": {"method": "r²SCAN+rVV10", "program": "dft", "energy_above_hull_meV_per_atom": 1, "band_gap_eV": 5.93, "magnetic_order": "none"}, "notes_on_the_results": {"notes": ["With 2% less and more volume (steps of 0.02 in ln V), and the shape and atoms relaxed, the pressure changes by +1.16 and −1.04 GPa, which is a bulk modulus of 54.8 GPa. Each 1% of volume changes a by 0.30%, b by 0.54% and c by 0.15%, and the angles too.", "The r²SCAN+rVV10 gap changes by +126 meV when squeezed and by −127 meV when stretched, so dE/d ln V is −6.32 eV and dE/dP is 115.3 meV per GPa.", "The least direct gap changes by +129 meV when squeezed and by −128 meV when stretched, so its dE/d ln V is −6.42 eV and its dE/dP is 117.1 meV per GPa."]}, "run_times": {"this_property": ["r²SCAN+rVV10 relaxation in a fixed cell, 9 runs (74 atoms, 60 k-points): from 23 s (1 step) to 4.3 min (7 steps) on 16 vCPUs, summing to 20 min.", "r²SCAN+rVV10 single point with band energies, 3 runs (74 atoms, 16 k-points): from 15 s (bands at 38 k-points) to 75 s (bands at 66 k-points) on 16 vCPUs, summing to 1.9 min.", "Together these used 5.8 vCPU-hours."]}}